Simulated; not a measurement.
{"formula": "Ca6PtAg3", "space_group": "P2_1/m", "property": "relaxed structure and formation energy", "method": {"name": "r²SCAN", "program": "our DFT code", "known_error": "On alloys and other crystals with few anions or none in our tests, it missed measured formation enthalpies by 0.05 eV per atom and volumes by 1.5% on average."}, "notes": ["A learned potential took the relaxation's first steps, and DFT finished it. No distortion of lower symmetry was looked for, except any that an order of spins or orbitals brings, so the crystal may be unstable against one.", "The values with spin–orbit coupling rest on a further run, with no atom moved. All the others leave it out. In our tests on six compounds, our DFT code and VASP differed by 0.01 eV per atom on average in the coupling's effect on the formation energy.", "The hull is built from a list of measured and predicted phases of these elements, in the same method. Most of those were relaxed by a learned potential and then loosely by DFT, which in a few left the potential's cell as it was.", "In our tests the cohesive energies of 22 transition metals missed by 0.4 eV per atom on average, and a compound carries its elements' errors in proportion.", "The states at the Fermi level are averaged over about 0.1 eV.", "A label such as Ca1 counts that element's sites, in the structure's order.", "The formation energy is relative to fcc Ca, fcc Pt and fcc Ag.", "Our list of phases has no other structure of this formula, so none was compared."], "structure": {"cell": {"a": 11.194, "b": 4.143, "c": 13.492, "beta": 110.54}, "sites": [["Ca", "2e", 0.017, 0.25, 0.3817], ["Ca", "2e", 0.0796, 0.25, 0.9054], ["Ca", "2e", 0.4094, 0.25, 0.5783], ["Ca", "2e", 0.647, 0.25, 0.8841], ["Ca", "2e", 0.6554, 0.25, 0.2116], ["Ca", "2e", 0.7408, 0.25, 0.6721], ["Pt", "2e", 0.4246, 0.25, 0.2858], ["Ag", "2e", 0.1477, 0.25, 0.156], ["Ag", "2e", 0.408, 0.25, 0.9676], ["Ag", "2e", 0.8039, 0.25, 0.466]], "relaxed_in": "r²SCAN", "before_relaxation": {"source": "a calculated one from the Alexandria database", "space_group": "P2_1/m", "cell": {"a": 11.261, "b": 4.222, "c": 13.243, "beta": 110.13}, "sites": [["Ca", "2e", 0.0179, 0.25, 0.3781], ["Ca", "2e", 0.0834, 0.25, 0.9048], ["Ca", "2e", 0.4096, 0.25, 0.5724], ["Ca", "2e", 0.6466, 0.25, 0.8822], ["Ca", "2e", 0.6513, 0.25, 0.2116], ["Ca", "2e", 0.7431, 0.25, 0.6714], ["Pt", "2e", 0.4242, 0.25, 0.2946], ["Ag", "2e", 0.1417, 0.25, 0.1566], ["Ag", "2e", 0.407, 0.25, 0.9683], ["Ag", "2e", 0.8054, 0.25, 0.464]]}}, "values": {"formation_energy_eV_per_atom": -0.364, "energy_above_hull_meV_per_atom": 83, "cohesive_energy_eV_per_atom": 3.04, "band_gap_eV": 0.0, "states_at_fermi_level_per_eV_per_atom": 0.56, "unenhanced_sommerfeld_coefficient_mJ_per_K2_per_mol_of_atoms": 1.32, "density_g_per_cm3": 4.3, "volume_Å3_per_atom": 29.3, "magnetic_order": "none", "formation_energy_with_spin_orbit_eV_per_atom": -0.354, "band_gap_with_spin_orbit_eV": 0.0, "states_at_fermi_level_with_spin_orbit_per_eV_per_atom": 0.56, "dimensions_of_bonding": 3, "is_polar": false, "nearest_neighbours_Å": {"Ag–Ag": 2.83, "Ca–Pt": 2.95, "Ca–Ag": 2.98, "Pt–Ag": 2.98}, "neighbours": {"Ca1": "4 Ag (1 at 2.98, 2 at 3.11 and 1 at 3.81 Å) and 5 Ca (2 at 3.68, 1 at 3.89 and 2 at 3.94 Å)", "Ca2": "4 Ag (2 at 3.16, 1 at 3.19 and 1 at 3.47 Å) and 3 Ca (2 at 3.95 and 1 at 3.99 Å)", "Ca3": "2 Pt at 2.95 Å, 2 Ag at 3.06 Å and 5 Ca (1 at 3.47, 2 at 3.78 and 2 at 3.81 Å)", "Ca4": "2 Pt at 2.98 Å, 5 Ag (2 at 3.09, 1 at 3.25 and 2 at 3.28 Å) and 8 Ca (1 at 3.38 and 7 at 3.79 to 4.14 Å)", "Ca5": "4 Ag (2 at 3.07, 1 at 3.25 and 1 at 3.48 Å), 1 Pt at 3.08 Å and 5 Ca (2 at 3.78, 2 at 3.79 and 1 at 3.89 Å)", "Ca6": "2 Pt at 2.96 Å, 3 Ag (2 at 3.03 and 1 at 3.10 Å) and 6 Ca at 3.38 to 3.81 Å", "Pt": "7 Ca at 2.95 to 3.08 Å and 1 Ag at 2.98 Å", "Ag1": "1 Pt at 2.98 Å and 8 Ca (7 at 3.03 to 3.28 and 1 at 3.81 Å)", "Ag2": "2 Ag at 2.83 Å and 7 Ca at 3.07 to 3.48 Å", "Ag3": "7 Ca at 2.98 to 3.25 Å"}, "lowest_mixture_of_other_formulas": [{"formula": "CaAg", "space_group": "Cmcm", "share_of_atoms": 0.4, "formation_energy_eV_per_atom": -0.306, "structure_is_from": "the Materials Project"}, {"formula": "Ca7Pt3", "space_group": "Pnma", "share_of_atoms": 0.333, "formation_energy_eV_per_atom": -0.769, "structure_is_by_analogy": true}, {"formula": "Ca5Ag3", "space_group": "I4/mcm", "share_of_atoms": 0.267, "formation_energy_eV_per_atom": -0.257, "structure_is_from": "the Materials Project"}], "energy_above_that_mixture_meV_per_atom": 83}, "notes_on_the_results": {"notes": ["No lower state came from starting with parallel spins."]}, "run_times": {"relaxation_and_ground_state": ["The learned potential PET-MAD, first guess at the structure, which DFT may not use (20 atoms): 17 s on 4 vCPUs (Intel Xeon).", "Our DFT code, r²SCAN single point (20 atoms, 18 k-points, spin-polarised): 3.9 min on 4 vCPUs (AMD EPYC).", "Our DFT code, r²SCAN single point, 4 runs (20 atoms): from 16 s (60 k-points, light settings) to 1.8 min (60 k-points, spin-polarised, light settings) on 16 vCPUs, summing to 3.5 min.", "Our DFT code, r²SCAN relaxation (20 atoms, 72 k-points, 6 steps): 2.3 min on 16 vCPUs (AMD EPYC).", "Our DFT code, r²SCAN single point with band energies (20 atoms, 80 k-points, bands at 138 k-points): 97 s on 16 vCPUs (AMD EPYC).", "Our DFT code, r²SCAN single point with density of states (20 atoms, 36 k-points, 288-point k-mesh for the density of states): 50 s on 16 vCPUs (AMD EPYC).", "Our DFT code, r²SCAN+SOC single point with density of states (20 atoms, 36 k-points, 288-point k-mesh for the density of states): 14 min on 16 vCPUs (Intel Xeon).", "Together these used 6.3 vCPU-hours."]}}